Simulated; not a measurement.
{"formula": "Au4ZnIn", "space_group": "Imma", "property": "relaxed structure and formation energy", "method": {"name": "r²SCAN", "program": "dft", "known_error": "On alloys and other crystals with few anions or none in our tests, it missed measured formation enthalpies by 0.05 eV per atom and volumes by 1.5% on average. Its competing phases and elements may have used any of our builds. Put on one zero, their energies agreed within 0.13 meV per atom in nine of ten, but about one magnetic run in fifty ended in another state."}, "notes": ["The values with spin–orbit coupling rest on a further run, with no atom moved. All the others leave it out.", "The hull is built from a list of measured and predicted phases of these elements, in the same method. Most of those were relaxed by a learned potential and then loosely by DFT, which in a few left the potential's cell as it was.", "In our tests the cohesive energies of 22 transition metals missed by 0.4 eV per atom on average, and a compound carries its elements' errors in proportion.", "The states at the Fermi level are averaged over about 0.1 eV.", "A label such as Au1 counts that element's sites, in the structure's order.", "The formation energy is relative to fcc Au, hcp Zn and tetragonal In.", "Our list of phases has no other structure of this formula, so none was compared."], "values": {"formation_energy_eV_per_atom": -0.148, "energy_above_hull_meV_per_atom": 45, "cohesive_energy_eV_per_atom": 3.07, "band_gap_eV": 0.0, "states_at_fermi_level_per_eV_per_atom": 0.29, "unenhanced_sommerfeld_coefficient_mJ_per_K2_per_mol_of_atoms": 0.68, "density_g_per_cm3": 14.81, "volume_Å3_per_atom": 18.08, "magnetic_order": "none", "formation_energy_with_spin_orbit_eV_per_atom": -0.149, "band_gap_with_spin_orbit_eV": 0.0, "states_at_fermi_level_with_spin_orbit_per_eV_per_atom": 0.29, "dimensions_of_bonding": 3, "is_polar": false, "nearest_neighbours_Å": {"Au–Zn": 2.65, "Au–In": 2.89}, "neighbours": {"Au1": "4 Zn (1 at 2.65, 2 at 2.71 and 1 at 3.42 Å), 7 Au at 2.82 to 3.09 Å and 1 In at 2.97 Å [distorted anticuboctahedron]", "Au2": "1 Zn at 2.80 Å, 7 Au at 2.86 to 3.09 Å and 4 In (2 at 2.89, 1 at 3.00 and 1 at 3.26 Å) [anticuboctahedron]", "Zn": "10 Au (8 at 2.65 to 2.80 and 2 at 3.42 Å)", "In": "10 Au at 2.89 to 3.26 Å and 2 In at 3.13 Å [anticuboctahedron]"}, "shortest_distances_of_other_pairs_Å": {"Zn–Zn": 3.57}, "lowest_mixture_of_other_formulas": [{"formula": "Au3Zn", "space_group": "Cmce", "share_of_atoms": 0.667, "formation_energy_eV_per_atom": -0.149, "structure_is_from": "the Materials Project"}, {"formula": "AuIn", "space_group": "Cmcm", "share_of_atoms": 0.333, "formation_energy_eV_per_atom": -0.28, "structure_is_from": "our own calculations"}], "energy_above_that_mixture_meV_per_atom": 45}, "structure": {"cell": {"a": 4.638, "b": 17.213, "c": 5.437}, "sites": [["Au", "8h", 0, 0.0778, 0.4205], ["Au", "8h", 0, 0.1603, 0.9159], ["Zn", "4a", 0, 0, 0], ["In", "4e", 0, 0.25, 0.4429]], "relaxed_in": "r²SCAN", "before_relaxation": {"source": "a calculated one from the Alexandria database", "space_group": "Imma", "cell": {"a": 4.801, "b": 17.353, "c": 5.345}, "sites": [["Au", "8h", 0, 0.0784, 0.4312], ["Au", "8h", 0, 0.1614, 0.925], ["Zn", "4a", 0, 0, 0], ["In", "4e", 0, 0.25, 0.4434]]}}, "notes_on_the_results": {"notes": ["DFT reaches this structure both by itself and after a learned potential has taken the relaxation's first steps. No distortion of lower symmetry was looked for, except any that an order of spins or orbitals brings, so the crystal may be unstable against one.", "No lower state came from starting with parallel spins."]}, "run_times": {"relaxation_and_ground_state": ["The learned potential PET-MAD, first guess at the structure, which DFT may not use (12 atoms): 14 s on 4 vCPUs (Intel Xeon).", "r²SCAN single point, 4 runs (12 atoms): from 25 s (200 k-points, light settings) to 52 s (405 k-points) on 4 vCPUs (Intel Xeon), summing to 2.2 min.", "r²SCAN single point, 2 runs (12 atoms, 200 k-points, spin-polarised, light settings): 12 s each on 16 vCPUs (Intel Xeon).", "r²SCAN relaxation, 2 runs (12 atoms): 38 s (405 k-points, 7 steps) and 39 s (240 k-points, 9 steps) on 16 vCPUs (Intel Xeon).", "r²SCAN relaxation (12 atoms, 72 k-points, 4 steps): 27 s on 4 vCPUs (Intel Xeon).", "r²SCAN single point with band energies (12 atoms, 240 k-points, bands at 184 k-points): 25 s on 16 vCPUs (Intel Xeon).", "r²SCAN single point with density of states (12 atoms, 128 k-points, 1,024-point k-mesh for the density of states): 43 s on 16 vCPUs (Intel Xeon).", "r²SCAN+SOC single point with density of states (12 atoms, 128 k-points, 1,024-point k-mesh for the density of states): 63 s on 16 vCPUs (Intel Xeon).", "Together these used 73 vCPU-minutes."]}}